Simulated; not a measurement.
{"formula": "BiPtScO6", "space_group": "P4_2nm", "property": "lattice thermal conductivity", "of": {"temperature_K": 600}, "method": {"name": "the phonons' Boltzmann equation with three-phonon, four-phonon and isotope scattering, and wave-like tunnelling between branches, on forces from r²SCAN", "program": "The DFT code, phono3py 4.13 and FourPhonon 1.3, with our own scripts for the force constants", "known_error": "In our test of r²SCAN near 300 K on 44 crystals that are bonded in three dimensions, it lay typically 13% above single crystals' measured values and 50% above polycrystals', and one in ten was off by a factor of 2."}, "notes": ["The crystal is taken as perfectly ordered, and any mixing of its elements on one kind of site, as in a solid solution, would usually lower the conductivity, and greatly if their masses differ widely.", "The conductivity is a mean over directions, for the perfect lattice as it is at 0 K, whether or not that survives to this temperature.", "The force constants were fitted to the forces in 78 randomly displaced supercells, with Born charges found by perturbation theory with r²SCAN.", "The strongest bonds set the cubic forces' share, which says little of a loosely held atom.", "The carriers' medians are weighted by the heat that each mode carries, and that of the free path needn't be the product of the other two. These medians follow whichever modes still carry the heat, so more scattering can raise them.", "Branches are counted from the lowest at each wavevector.", "The phonons' mesh has 405 wavevectors, and a listed mode's share of the heat is that of all its equivalent wavevectors together. The modes nearest Γ also stand for the longer waves that the mesh misses, so their shares, and those of the lowest frequencies, depend on the mesh.", "Tunnelling between branches is in the conductivity, and is left out of the shares of the heat and of the medians.", "An element's sites are numbered in the order in which the structure lists them.", "Wavevectors q are in the reciprocal axes of the conventional cell.", "The vibrations are calculated without spin–orbit coupling, which can shift them with such heavy atoms."], "caution": "The crystal's structure or ground state is in some doubt; see the notes after the results.", "values": {"conductivity_W_per_m_K": 6.0, "conductivity_by_axis_W_per_m_K": {"a": 5.8, "b": 5.8, "c": 6.5}, "isotopically_pure_conductivity_W_per_m_K": 6.0, "conductivity_in_100_nm_grains_W_per_m_K": 4.2, "conductivity_by_axis_within_one_100_nm_grain_W_per_m_K": {"a": 4.3, "b": 4.3, "c": 4.0}, "frequency_below_which_heat_is_carried_in_100_nm_grains_cm-1": {"50%": 74, "90%": 174}, "percent_of_heat_by_the_lowest_three_branches_in_100_nm_grains": 66, "lattice_thermal_diffusivity_mm2_per_s": 1.9, "isochoric_heat_capacity_MJ_per_m3_K": 3.13, "heat_carriers": {"median_free_path_nm": 33, "median_speed_km_per_s": 3.0, "median_lifetime_ps": 10, "percent_of_heat_capacity_that_carries_half_the_heat": 0.81}, "frequency_below_which_heat_is_carried_cm-1": {"50%": 62, "90%": 130}, "percent_of_heat_by_frequency_cm-1": {"0 to 25": 10, "25 to 50": 29, "50 to 75": 24, "75 to 100": 18, "100 to 125": 7, "125 to 150": 3, "150 to 175": 1, "175 to 200": 1, "200 to 225": 1, "over 225": 4}, "percent_of_heat_by_branch": {"1": 32, "2": 21, "3": 22, "4": 5, "5": 3, "6": 5, "7 to 54": 12}, "modes_that_carry_the_most_heat": [{"branch": 3, "at": "q = (1/9, 0, 1/5)", "equivalent_wavevectors": 8, "frequency_cm-1": 62, "speed_km_per_s": 5.9, "lifetime_ps": 15, "percent_of_heat": 5.5}, {"branch": 3, "at": "q = (0, 0, 1/5)", "equivalent_wavevectors": 2, "frequency_cm-1": 47, "speed_km_per_s": 6.7, "lifetime_ps": 40, "percent_of_heat": 4.9}, {"branch": 1, "at": "q = (1/9, 0, 0)", "equivalent_wavevectors": 4, "frequency_cm-1": 25, "speed_km_per_s": 3.2, "lifetime_ps": 72, "percent_of_heat": 4.7}, {"branch": 1, "at": "q = (1/9, 0, 1/5)", "equivalent_wavevectors": 8, "frequency_cm-1": 30, "speed_km_per_s": 2.9, "lifetime_ps": 30, "percent_of_heat": 2.8}, {"branch": 2, "at": "q = (1/9, 1/9, 0)", "equivalent_wavevectors": 4, "frequency_cm-1": 35, "speed_km_per_s": 3.1, "lifetime_ps": 46, "percent_of_heat": 2.4}, {"branch": 3, "at": "q = (1/9, 0, 0)", "equivalent_wavevectors": 4, "frequency_cm-1": 39, "speed_km_per_s": 4.9, "lifetime_ps": 15, "percent_of_heat": 2.3}, {"branch": 1, "at": "q = (0, 0, 1/5)", "equivalent_wavevectors": 2, "frequency_cm-1": 22, "speed_km_per_s": 3.1, "lifetime_ps": 86, "percent_of_heat": 2.3}, {"branch": 2, "at": "q = (0, 0, 1/5)", "equivalent_wavevectors": 2, "frequency_cm-1": 22, "speed_km_per_s": 3.1, "lifetime_ps": 86, "percent_of_heat": 2.3}], "heat_capacity_weighted_anharmonic_linewidth_percent_of_frequency": 2.9, "cubic_forces_at_classical_thermal_displacements_percent_of_harmonic": 19, "four_phonon_percent_of_heat_carrying_phonons_scattering": 12, "tunnelling_percent_of_conductivity": 7}, "structure": {"cell": {"a": 4.766, "c": 9.703}, "sites": [["Bi", "2a", 0, 0, 0], ["Pt", "2a", 0, 0, 0.3345], ["Sc", "2a", 0, 0, 0.6681], ["O", "4c", 0.1857, 0.1857, 0.4975], ["O", "4c", 0.1891, 0.1891, 0.1771], ["O", "4c", 0.2025, 0.2025, 0.8318]], "relaxed_in": "r²SCAN", "starting_structure": "a calculated one from the Alexandria database"}, "ground_state": {"method": "r²SCAN", "program": "dft", "energy_above_hull_meV_per_atom": 65, "magnetic_order": "none"}, "notes_on_the_results": {"notes": ["The conductivity would be 14% higher without four-phonon scattering, and unchanged in the relaxation-time approximation.", "Our own correction for the longest sound waves, which phono3py's mesh samples poorly, gives 13% of the conductivity.", "The grains' walls are taken to scatter every phonon. The conductivity in grains includes 0.45 W/(m K) of tunnelling, which was calculated again with the walls' scattering added to the modes' widths. The values by axis within one grain include tunnelling.", "Tunnelling isn't calculated again for the mean values without four-phonon scattering and with one isotope of each element, but is held at 0.44 W/(m K).", "By the fitted force constants, the lowest optical mode at Γ is 66 cm⁻¹, moving the atoms mostly perpendicular to c, with 100% of its kinetic energy on O (35% on O1 and 33% on O3); and the lowest mode of the waves that double the cell, at Z, is 52 cm⁻¹, moving the atoms mostly perpendicular to c, with 46% of its kinetic energy on Bi, 30% on Pt, 14% on O and 10% on Sc. A mode can be low because its atoms are heavy, so these shares needn't show which atom is held most loosely.", "A separate calculation of its harmonic spectrum, by frozen waves, found no imaginary mode at its own wavevectors.", "The remaining notes are on the crystal's structure and ground state.", "In r²SCAN, a gap as narrow as this crystal's is often half the real one, or less."]}, "run_times": {"this_property": ["Drawing of randomly displaced supercells: 2 s on 4 vCPUs (AMD EPYC).", "r²SCAN single point, 82 runs: from 14 s (54 atoms, 36 k-points) to 3.3 min (90 atoms, 4×4×4 k-mesh) on 16 vCPUs, summing to 75 min.", "r²SCAN DFPT permittivity and Born charges with their ground state (18 atoms, 192 k-points, further k-points of its own for the field's response): 84 s on 16 vCPUs (Intel Xeon).", "phono3py and FourPhonon, phonon Boltzmann transport with three-phonon scattering and randomly sampled four-phonon processes, after a fit of force constants to given forces (18 atoms, 405 three-phonon q-points): 2.9 min on 16 vCPUs (AMD EPYC).", "Together these used 21 vCPU-hours."]}}